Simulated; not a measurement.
{"formula": "YAlO3", "space_group": "Pnma", "property": "electric field gradients and quadrupole couplings", "method": {"name": "r²SCAN", "program": "dft", "known_error": "In our tests on 74 crystals, 83 quadrupole couplings of various elements lay typically 10% from the measured ones, and within 25% four times in five, though small ones can be far off."}, "notes": ["The gradients are for atoms at rest. Vzz is the tensor's principal value of largest size. A coupling is the size of eQVzz/h, for the isotope's tabulated quadrupole moment Q (Stone, IAEA, INDC(NDS)-0833, 2021). A site's number counts its element's sites in the structure's order.", "The remaining notes are on the crystal's structure and ground state.", "The gap in r²SCAN is typically 20 to 30% too narrow, by our tests."], "caution": "Some of these results are doubtful; see the notes after them.", "values": {"sites": {"Y": {"Vzz_1e21_V_per_m2": -6.84, "asymmetry": 0.32}, "Al": {"Vzz_1e21_V_per_m2": 0.35, "asymmetry": 0.53, "Vzz_axis": "towards a neighbouring O", "isotope": "27Al", "quadrupole_coupling_size_MHz": 1.24, "highest_NQR_line_MHz": 0.355}, "O1": {"Vzz_1e21_V_per_m2": 2.83, "asymmetry": 0.42, "isotope": "17O", "quadrupole_coupling_size_MHz": 1.75, "highest_NQR_line_MHz": 0.509}, "O2": {"Vzz_1e21_V_per_m2": 2.69, "asymmetry": 1.0, "isotope": "17O", "quadrupole_coupling_size_MHz": 1.66, "highest_NQR_line_MHz": 0.44}}}, "structure": {"cell": {"a": 5.326, "b": 7.378, "c": 5.18}, "sites": [["Y", "4c", 0.0528, 0.25, 0.4879], ["Al", "4a", 0, 0, 0], ["O", "4c", 0.4783, 0.25, 0.584], ["O", "8d", 0.2066, 0.5443, 0.7063]], "relaxed_in": "r²SCAN", "starting_structure": "a calculated one from the Materials Project"}, "ground_state": {"method": "r²SCAN", "program": "dft", "energy_above_hull_meV_per_atom": 0, "magnetic_order": "none"}, "notes_on_the_results": {"notes": ["By Löwdin's projections, Al's p orbital along the axis of Vzz holds 0.45 electrons, and the two across it 0.46 each on average. These counts move charge from anions to cations, so they compare only between sites with like neighbours, and to about 0.03 electron. So small an imbalance says little about the gradient.", "Where the asymmetry is near 1, Vzz's sign and axis say little."]}, "run_times": {"this_property": ["r²SCAN single point with electric field gradients (20 atoms, 200 k-points): 7 s on 4 vCPUs (AMD EPYC).", "r²SCAN single point (20 atoms, 200 k-points): 11 s on 4 vCPUs (AMD EPYC).", "Together these used 72 vCPU-seconds."]}}